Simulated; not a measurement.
{"defect": "interstitial H", "place": "0.9 Å into the Al₀.₂₅Ga₀.₇₅N from interface 2, the N face, (000-1), of Al₀.₂₅Ga₀.₇₅N under Al₂O₃", "stack": "Al₂O₃ on Al₀.₂₅Ga₀.₇₅N(0001)", "series": ["interstitial H in a stack of Al₂O₃ on Al₀.₂₅Ga₀.₇₅N(0001), by its depth at interface 2, the N face, (000-1), of Al₀.₂₅Ga₀.₇₅N under Al₂O₃"], "model": "The clean cell has 285 atoms and is 11.5 × 11.5 Å in the plane. It repeats 13 Å of Al₀.₂₅Ga₀.₇₅N and 11 Å of amorphous Al₂O₃, with no vacuum. The cell is a periodic stack of 13 Å of Al₀.₂₅Ga₀.₇₅N(0001), at GaN's r²SCAN lattice in the plane, and 11 Å of amorphous Al₂O₃, of about 3.2 g/cm³. The alloy's Al atoms lie at random, while its band edges are those of an ordered crystal. The channel's two faces have 12 N–Al, 10 Ga–O, 4 Al–O, 3 N–H and 1 Ga–H bonds. The film has just enough oxygen to close every shell. The learned potentials NEP89 and PET-MAD melted the film and cooled it over about 110 ps, with restraints that kept the faces' chosen bonds, the layers and a small dipole, and hindered its crystallising. It was chosen from several such quenches for a clean gap and a weak field in the channel, in r²SCAN, as Al₂O₃ on GaN(0001), whose elements were then changed. r²SCAN made and undid 24 defects in it, to let it settle, and relaxed its atoms and its period. A real interface has many local structures, and this is only one model. The disorder of so small a cell leaves a built-in field of about 0.6 V/nm in the film, in HSE06, which shifts its levels with depth. The Al₂O₃ has partly ordered, following the crystal, with its O in five planes, so it is no true glass, though its band edges are taken as the glass's.", "method": "Plane-wave PAW DFT in our DFT code, with waves that fade out about a cutoff of 510 eV and end at 561, the one k-point (¼, ¼, ¼) and 0.01 eV of Gaussian smearing. The meta-GGA r²SCAN and the screened hybrid HSE06 each relaxed all the atoms, at a fixed lattice. The learned potential PET-MAD, which knows no charge, relaxed 74 starts near this site and proposed 30 forms. Rough neutral single points, and then the relaxed states' orbitals, suggested which charges could be stable with the Fermi level between about -1.0 and 4.4 eV on HSE06's scale below. No charge past ±4 was tried, nor past ±2 in a cell that differs from the clean one only by an O atom or an added H. r²SCAN relaxed the likeliest forms, and some that were built by rule, with the charge +1, 0 or −1. In each charge that it held, it also relaxed any new form among the lowest two that another learned potential found from those forms and 32 or more distortions. That search had two rounds, whose starts and forms are counted together, repeats included. The second had more and other distortions, and handed up to twice as many forms to r²SCAN. HSE06 relaxed the lowest of them and further starts, with the charge +1, 0 or −1. Each charge's lowest state was then solved again, in every functional, with a free spin and a search for lower electronic states. A charge counts only if it stays at the defect. Its periodic images are removed by this study's own solution of Komsa and Pasquarello's model, with a Gaussian charge and a fitted dipole between layers of calculated permittivity, lined up at the far atoms. As a check, HSE06 relaxed each state again in a cell of twice the area, without that search. A layer's band edges are calculated apart, in the same functional on a k-mesh, and lined up by the potential at its inner atoms. They are the bulk material's, and lack a thin layer's confinement, though a monolayer's are those of the lone sheet. A crystal's have r²SCAN's shift from spin–orbit coupling, which nothing else has, and a glass's lie in the tails of its bands. No energy has vibrations or temperature.", "known_errors": "Against 10 measured levels of dangling bonds at Si and SiC under SiO₂, HSE06 was 0.58 eV off on average (28% of the gap). That failed our check, as it did no better between like cases than predicting no change. On Si its +1/0 levels were on average 0.31 eV too low (28%), and its 0/−1 levels 0.13 eV too high (12%). On SiC those of a C adatom over a second-layer C, which may not be the measured centre, were 2.01 eV too high (62%). On the hollow site, which was tried afterwards, its +1/0 level was 0.43 eV too low (13%), and its 0/−1 level 0.92 eV too high (28%). Against 46 measured levels of main-group defects in bulk crystals, placed in the middle of such stacks' channels, HSE06 gave a value for 43, and was 0.13 eV off on average (7% of the gap). That missed our marks, but beat predicting no change between like cases. Against 24 measured levels of transition metals placed likewise, HSE06 was 0.18 eV off on average (13% of the gap). That passed our check. Against 9 measured levels in insulators, which are less surely assigned, HSE06 gave a value for 7, and was 0.54 eV off on average (8% of the insulator's calculated gap), mostly too low. That missed our marks, but beat predicting no change between like cases. Against 36 measured valence offsets at insulators, HSE06 was 0.73 eV off on average (36% of their size), mostly too low. That missed our marks, but beat predicting no change between like cases. HSE06's isotropic hyperfine couplings were a median of 22% from 9 measured ones. That missed our marks, but beat predicting no change between like cases. This stack's HSE06 barrier for holes from Al₀.₂₅Ga₀.₇₅N into amorphous Al₂O₃, at its (0001) face, is 0.77 eV (77%) under the median of 2 laboratories' measurements. This stack's HSE06 barrier for electrons from Al₀.₂₅Ga₀.₇₅N into amorphous Al₂O₃, at its (0001) face, is 0.64 eV (30%) under one laboratory's measurement. A 4×4 k-mesh moved r²SCAN's formation energies of seven defects by up to 0.03 eV (about 1%) in a stack on Si that is 12 Å wide, and a Si vacancy's by 0.18 eV (about 5%) in one of 11 Å. The search for forms had one round unless the method says two, and it can miss a lower one, above all in a glass. After one round, a harder search put some charge over 0.1 eV lower in r²SCAN in 18 of 70 random defects, by 0.55 eV on average (19% of those formation energies) and up to 1.3. After two, a third round did so in 8 of 50 others, by 0.47 eV on average (23% of those formation energies) and up to 1.0. A state with fewer than two unpaired electrons had our DFT code's light search for lower electronic states, and its standard one lowered none of 180 such states. In 139 defects, VASP's r²SCAN levels on the same structures differed by 0.02 eV on average (0.8% of the first layer's HSE06 gap).", "notes": ["In HSE06's charge 0 the H is no atom or hydride, but still a proton on an anion, and each electron beyond charge +1 lies on the stack's own atoms beside it.", "In charge −1 it lies 0.6 Å into the amorphous Al₂O₃ from interface 2, the N face, (000-1), of Al₀.₂₅Ga₀.₇₅N under Al₂O₃.", "At a level outside the gap of Al₀.₂₅Ga₀.₇₅N, one of the two charges would in time give its carrier to those bands. It stays at the defect here, since this thin cell's gap is wider or its own atoms hold it."], "conventions": "Edges, levels and orbitals count from each functional's own valence edge of Al₀.₂₅Ga₀.₇₅N, where that layer comes nearest to the defect. A formation energy has the Fermi level there, and exchanges atoms with H₂ molecules. Atoms keep their numbers in the clean stack. The near atoms' places count from the defect's centre, with z across the layers. Each is at its periodic image nearest that, so a bond may cross the cell's edge. An IAO charge is an atom's charge in our DFT code's intrinsic atomic orbitals. A distortion includes any shift of whole layers against each other, which so small a cell can exaggerate.", "band_edges_eV": {"HSE06": {"Al₀.₂₅Ga₀.₇₅N": {"valence": 0.0, "conduction": 3.71}, "amorphous Al₂O₃": {"valence": -1.03, "conduction": 4.41}}, "HISS": {"Al₀.₂₅Ga₀.₇₅N": {"valence": 0.0, "conduction": 4.6}, "amorphous Al₂O₃": {"valence": -1.26, "conduction": 5.25}}, "TASK": {"Al₀.₂₅Ga₀.₇₅N": {"valence": 0.0, "conduction": 3.67}, "amorphous Al₂O₃": {"valence": -0.84, "conduction": 5.28}}, "r²SCAN": {"Al₀.₂₅Ga₀.₇₅N": {"valence": 0.0, "conduction": 2.89}, "amorphous Al₂O₃": {"valence": -0.76, "conduction": 3.61}}, "G₀W₀ from HSE06, in the bulk crystal, on HSE06's scale, with no like correction to the defect's levels": {"known_error": "G₀W₀'s edges aren't shown to be better than the hybrids'. It has no vertex terms or vibrations, its gap of Si is 1.41 eV, or 26% over the 1.12 measured at room temperature, and a start from r²SCAN made seven crystals' gaps 6 to 15% narrower.", "Al₀.₂₅Ga₀.₇₅N": {"valence": -0.83, "conduction": 3.65}}}, "lowest held charges as the Fermi level rises through the gap of Al₀.₂₅Ga₀.₇₅N": {"HSE06": ["+1", "−1"], "HISS": ["+1", "−1"], "TASK": ["+1", "−1"], "r²SCAN": ["+1", "−1"]}, "charge_transition_levels": [{"charges": "+1/0", "eV": {"HSE06": 4.72, "HISS": 5.32, "TASK": 4.42, "r²SCAN": 4.02}, "against Al₀.₂₅Ga₀.₇₅N": {"over the conduction edge": ["HSE06", "HISS", "TASK", "r²SCAN"]}, "in_HSE06": {"both_charges_can_be_the_lowest": false, "mass_weighted_distortion_angstrom_root_u": 6.1, "note": "The two charges differ in their bonds, so the distortion and any relaxation energy include that rebonding, which may have a barrier.", "from the edges of Al₀.₂₅Ga₀.₇₅N, eV": {"over_valence": 4.72, "under_conduction": -1.01}, "from the edges of amorphous Al₂O₃, eV": {"over_valence": 5.75, "under_conduction": -0.31}, "at the fixed atoms of charge 0": {"vertical_level_eV": 2.64, "relaxation_energy_eV": 2.09}, "eV in a cell of twice the area": 4.74}}, {"charges": "+1/−1", "eV": {"HSE06": 3.33, "HISS": 3.81, "TASK": 2.87, "r²SCAN": 2.69}, "against Al₀.₂₅Ga₀.₇₅N": {"in the gap": ["HSE06", "HISS", "TASK", "r²SCAN"]}, "in_HSE06": {"both_charges_can_be_the_lowest": true, "mass_weighted_distortion_angstrom_root_u": 6.8, "note": "The two charges differ in their bonds, so the distortion and any relaxation energy include that rebonding, which may have a barrier.", "from the edges of Al₀.₂₅Ga₀.₇₅N, eV": {"over_valence": 3.33, "under_conduction": 0.39}, "from the edges of amorphous Al₂O₃, eV": {"over_valence": 4.36, "under_conduction": 1.08}, "eV in a cell of twice the area": 3.33}}, {"charges": "0/−1", "eV": {"HSE06": 1.93, "HISS": 2.29, "TASK": 1.33, "r²SCAN": 1.37}, "against Al₀.₂₅Ga₀.₇₅N": {"in the gap": ["HSE06", "HISS", "TASK", "r²SCAN"]}, "in_HSE06": {"both_charges_can_be_the_lowest": false, "mass_weighted_distortion_angstrom_root_u": 7.3, "note": "The two charges differ in their bonds, so the distortion and any relaxation energy include that rebonding, which may have a barrier.", "from the edges of Al₀.₂₅Ga₀.₇₅N, eV": {"over_valence": 1.93, "under_conduction": 1.78}, "from the edges of amorphous Al₂O₃, eV": {"over_valence": 2.96, "under_conduction": 2.48}, "at the fixed atoms of charge −1": {"vertical_level_eV": 0.26, "relaxation_energy_eV": 1.67}, "eV in a cell of twice the area": 1.92}}], "U = E(q+1) + E(q−1) − 2E(q), in eV, by q": {"0": {"HSE06": -2.79, "HISS": -3.03, "TASK": -3.08, "r²SCAN": -2.65}}, "charge_states": [{"charge": "+1", "formation_energy_eV": {"HSE06": -2.25, "HISS": -2.84, "r²SCAN": -1.58}, "in_HSE06": {"net_spin_moment_mu_B": 0, "atoms": [{"atom": "H286", "bonds_angstrom": {"N11": 0.999}, "iao_charge": 0.26}, {"atom": "N11", "bonds_angstrom": {"H286": 0.999, "Ga29": 1.949, "Ga26": 1.954, "Ga25": 1.954}, "bond_angles_degrees": [97.9, 103.5, 104.3, 114.9, 115.6, 117.0], "iao_charge": -0.79, "iao_charge_in_the_clean_stack": -0.86}, {"atom": "Al251", "bonds_angstrom": {"O250": 1.73, "O198": 1.8, "O285": 1.804, "O187": 1.809}, "bond_angles_degrees": [101.4, 106.2, 108.6, 110.4, 112.8, 116.5], "iao_charge": 1.33, "iao_charge_in_the_clean_stack": 1.26}], "new_bonds_angstrom": {"N11–H286": 1.0}, "broken_bonds_angstrom": {"N11–Al251": 3.02}, "largest_move_of_a_host_atom_angstrom": {"within 5 Å": 0.54, "beyond": 0.16}, "included_correction_for_periodic_images_eV": 0.12, "near_atoms_angstrom": {"N11": [0.37, -0.33, 0.42], "H286": [0.33, -0.25, -0.58], "Ga26": [-0.99, 0.99, 0.87], "Ga25": [-0.13, -2.2, 0.74], "Ga29": [2.2, 0.18, 0.86], "O198": [-1.19, -0.66, -2.12], "O187": [0.88, 1.34, -1.96], "Al251": [0.51, -0.31, -2.59], "N8": [-2.73, 0.44, 0.17], "N12": [-0.52, 2.74, 0.14], "N41": [-0.95, 0.97, 2.77], "Al280": [-2.6, 0.41, -1.69], "O285": [1.74, -1.54, -2.13], "Al183": [-0.5, 2.57, -1.8], "N7": [-1.86, -2.66, -0.01], "N14": [2.59, 1.99, 0.27], "Ga56": [0.38, -0.34, 3.34], "N40": [-0.06, -2.14, 2.7], "O250": [0.37, -0.22, -4.32]}}, "change of HSE06's formation energy in a cell of twice the area, eV": 0.0, "higher_forms_without_the_electronic_search": {"r²SCAN": [{"eV_higher": 0.58, "net_spin_moment_mu_B": 0, "new_bonds_angstrom": {"N13–H286": 1.0, "Al192–O263": 1.89}, "broken_bonds_angstrom": {"N13–Al226": 3.01, "Al173–O263": 2.63, "Al192–O260": 2.51}}, {"eV_higher": 1.24, "net_spin_moment_mu_B": 0, "new_bonds_angstrom": {"O285–H286": 0.99}}]}}, {"charge": "0", "formation_energy_eV": {"HSE06": 2.47, "HISS": 2.48, "r²SCAN": 2.44}, "in_HSE06": {"net_spin_moment_mu_B": 1, "atoms": [{"atom": "H286", "bonds_angstrom": {"N11": 1.038, "Ga26": 1.84}, "bond_angles_degrees": [164.5], "iao_charge": 0.21}, {"atom": "Ga26", "bonds_angstrom": {"H286": 1.84, "N41": 1.93, "N12": 1.942, "N8": 1.963}, "bond_angles_degrees": [99.5, 100.8, 111.9, 113.6, 114.2, 115.0], "iao_charge": 0.56, "iao_charge_in_the_clean_stack": 0.83}, {"atom": "N11", "bonds_angstrom": {"H286": 1.038, "Ga25": 1.927, "Ga29": 1.933, "Al251": 1.978}, "bond_angles_degrees": [94.2, 98.7, 99.4, 116.0, 118.7, 120.4], "iao_charge": -0.84, "iao_charge_in_the_clean_stack": -0.86}], "new_bonds_angstrom": {"N11–H286": 1.04, "Ga26–H286": 1.84}, "broken_bonds_angstrom": {"N11–Ga26": 2.85}, "largest_move_of_a_host_atom_angstrom": {"within 5 Å": 0.53, "beyond": 0.08}, "hirshfeld_spins": {"Ga26": 0.32, "N11": 0.16, "H286": 0.07, "N8": 0.07}, "hyperfine_couplings_MHz": [{"atom": "Ga26", "isotope": "Ga-69", "isotropic": 2090.2, "principal_values": [1982.4, 1983.3, 2304.8]}, {"atom": "H286", "isotope": "H-1", "isotropic": -58.1, "principal_values": [-99.2, -95.9, 20.8]}, {"atom": "N11", "isotope": "N-14", "isotropic": 55.8, "principal_values": [45.8, 45.8, 75.7]}, {"atom": "N41", "isotope": "N-14", "isotropic": 31.6, "principal_values": [28.8, 29.0, 37.0]}], "localised_orbitals": [{"eV": 3.05, "spin": "up", "filling": 1.0, "share_on_the_near_atoms": 0.84, "largest_shares": {"Ga26": 0.23, "H286": 0.21, "N11": 0.13, "N8": 0.08}}], "included_correction_for_periodic_images_eV": 0.0, "near_atoms_angstrom": {"H286": [0.0, 0.0, 0.0], "N11": [0.74, -0.69, -0.23], "Ga26": [-1.15, 1.15, 0.86], "Al251": [0.57, -0.46, -2.18], "Ga25": [-0.05, -2.25, 0.6], "Ga29": [2.22, 0.1, 0.73], "O187": [0.89, 1.38, -1.95], "O198": [-1.28, -0.71, -2.13], "N8": [-2.86, 0.48, 0.16], "N12": [-0.58, 2.85, 0.13], "N41": [-1.0, 1.02, 2.78], "Al280": [-2.62, 0.41, -1.69], "Al183": [-0.49, 2.56, -1.81], "N7": [-1.86, -2.65, -0.01], "N14": [2.57, 1.97, 0.26], "Ga56": [0.35, -0.32, 3.26], "N40": [-0.05, -2.11, 2.6]}}, "change of HSE06's formation energy in a cell of twice the area, eV": 0.01, "higher_forms_without_the_electronic_search": {"HSE06": [{"eV_higher": 0.23, "net_spin_moment_mu_B": 1}], "r²SCAN": [{"eV_higher": 0.16, "net_spin_moment_mu_B": 1}, {"eV_higher": 0.38, "net_spin_moment_mu_B": 1, "new_bonds_angstrom": {"N10–H286": 1.06, "Ga28–H286": 1.79}, "broken_bonds_angstrom": {"N10–Ga28": 2.84}}]}}, {"charge": "−1", "formation_energy_eV": {"HSE06": 4.41, "HISS": 4.77, "r²SCAN": 3.8}, "in_HSE06": {"net_spin_moment_mu_B": 0, "atoms": [{"atom": "H286", "bonds_angstrom": {"Al179": 1.767, "Al226": 1.907}, "bond_angles_degrees": [106.5], "iao_charge": -0.29}], "new_bonds_angstrom": {"Al179–H286": 1.77, "Al226–H286": 1.91}, "largest_move_of_a_host_atom_angstrom": {"within 5 Å": 0.25, "beyond": 0.13}, "localised_orbitals": [{"eV": 0.79, "spin": "both", "filling": 1.0, "share_on_the_near_atoms": 0.83, "largest_shares": {"H286": 0.41, "N10": 0.08, "O285": 0.07, "N13": 0.07}}], "included_correction_for_periodic_images_eV": 0.12, "near_atoms_angstrom": {"N11": [0.39, -0.33, 0.05], "Ga26": [-0.91, 0.92, 0.74], "Al251": [0.45, -0.27, -2.09], "Ga25": [-0.08, -2.13, 0.63], "Ga29": [2.12, 0.15, 0.77], "O198": [-1.32, -0.68, -2.14], "O187": [0.88, 1.49, -1.96], "N8": [-2.74, 0.44, 0.16], "N12": [-0.53, 2.75, 0.15], "N41": [-0.93, 0.95, 2.7], "Al280": [-2.65, 0.42, -1.7], "Al183": [-0.51, 2.61, -1.8], "N7": [-1.86, -2.67, -0.01], "N14": [2.6, 1.99, 0.28], "Ga56": [0.39, -0.35, 3.3], "N40": [-0.05, -2.12, 2.65], "Al179": [1.44, -3.27, -1.76], "Al226": [3.45, -1.12, -1.75], "H286": [3.16, -2.98, -1.45]}}, "change of HSE06's formation energy in a cell of twice the area, eV": 0.0, "higher_forms_without_the_electronic_search": {"HSE06": [{"eV_higher": 0.12, "net_spin_moment_mu_B": 0, "new_bonds_angstrom": {"Al208–H286": 1.79, "Al226–H286": 1.64, "Al251–H286": 1.72}}], "r²SCAN": [{"eV_higher": 0.1, "net_spin_moment_mu_B": 0, "new_bonds_angstrom": {"Al208–H286": 1.79, "Al226–H286": 1.64, "Al251–H286": 1.71}}, {"eV_higher": 0.77, "net_spin_moment_mu_B": 0, "new_bonds_angstrom": {"Ga28–H286": 1.75, "Ga29–H286": 1.77}}, {"eV_higher": 0.89, "net_spin_moment_mu_B": 0, "new_bonds_angstrom": {"Al179–H286": 1.75, "Al202–H286": 1.8, "Al251–H286": 1.75}, "broken_bonds_angstrom": {"Al173–O263": 2.65}}, {"eV_higher": 2.21, "net_spin_moment_mu_B": 0, "new_bonds_angstrom": {"N11–H286": 1.04, "Ga26–H286": 1.82}, "broken_bonds_angstrom": {"N11–Ga26": 2.85}}]}}], "agreement_of_the_functionals": {"formation_energies_of_one_sign": "3 of 3"}, "run_times": ["r²SCAN relaxation in our DFT code, 25 runs (285 to 286 atoms): 55 to 542 s each on 16 vCPUs (AMD EPYC, AMD EPYC 9755, Intel Xeon, Intel Xeon 6975P-C).", "search of the defect's forms with the learned potential PET-MAD, 2 runs (286 atoms): 513 to 570 s each on 16 vCPUs (AMD EPYC).", "r²SCAN single point with a search for lower states in our DFT code, 4 runs (285 to 286 atoms): 111 to 1,962 s each on 16 vCPUs (AMD EPYC, Intel Xeon).", "r²SCAN rough single points on the proposed forms in our DFT code, 5 runs (286 atoms): 80 to 342 s each on 16 vCPUs (AMD EPYC, Intel Xeon).", "relaxations with a learned potential, and not DFT, 6 runs (286 atoms): 9 to 19 s each on one shared H100.", "HSE06 relaxation in our DFT code, 4 runs (285 to 286 atoms): 322 to 632 s each on 16 vCPUs (AMD EPYC, AMD EPYC 9755).", "HSE06 single point with a search for lower states in our DFT code (285 atoms): 36 s on one H200.", "HSE06 relaxation in our DFT code, 2 runs (286 atoms): 485 to 579 s each on 32 vCPUs (AMD EPYC 9755).", "HSE06 single point with a search for lower states in our DFT code, 3 runs (286 atoms): 735 to 2,515 s each on 32 vCPUs (AMD EPYC, Intel Xeon).", "HISS single point with a search for lower states in our DFT code, 3 runs (286 atoms): 50 to 72 s each on one H100.", "HISS single point with a search for lower states in our DFT code (285 atoms): 59 s on one H200.", "TASK single point with a search for lower states in our DFT code, 3 runs (286 atoms): 12 to 20 s each on one H100.", "TASK single point with a search for lower states in our DFT code (285 atoms): 141 s on 16 vCPUs (AMD EPYC).", "HSE06 single point with a search for lower states in our DFT code, 2 runs (286 atoms): 37 to 47 s each on one H100.", "r²SCAN relaxation in our DFT code (285 atoms): 11 s on one H100.", "HSE06 relaxation in our DFT code (570 atoms): 31 s on one H200.", "HSE06 relaxation in our DFT code, 3 runs (571 atoms): 44 to 69 s each on one H100."]}